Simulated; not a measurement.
{"formula": "GaN", "space_group": "Fm-3m", "property": "lattice thermal conductivity", "of": {"temperature_K": 600}, "method": {"name": "the phonons' Boltzmann equation with three-phonon, four-phonon and isotope scattering, and wave-like tunnelling between branches, on forces from r²SCAN", "program": "The DFT code, phono3py 4.13 and FourPhonon 1.3, with our own scripts for the force constants", "known_error": "In our tests near 300 K, some in PBEsol, crystals that were too anharmonic for this method or had imaginary modes came out at 0.3 to 4 times the measured value."}, "notes": ["Wavevectors q are in the reciprocal axes of the conventional cell.", "The remaining notes are on the crystal's structure and ground state.", "A real form can lie above another if it is made at high pressure or temperature. DFT can also misrank two forms, as r²SCAN puts rutile above anatase, and hcp Co above bcc.", "The gap in r²SCAN is typically 20 to 30% too narrow, by our tests."], "caution": "Some of these results are doubtful; see the notes after them.", "structure": {"cell": {"a": 4.217}, "sites": [["Ga", "4a", 0, 0, 0], ["N", "4b", 0.5, 0.5, 0.5]], "relaxed_in": "r²SCAN", "starting_structure": "a calculated one from the Materials Project"}, "values": {"conductivity_W_per_m_K": null}, "ground_state": {"method": "r²SCAN", "program": "dft", "energy_above_hull_meV_per_atom": 475, "magnetic_order": "none"}, "notes_on_the_results": {"notes": ["The conductivity isn't settled, since at 600 K the calculated widths of its phonons are on average 13.3% of their frequencies, and we trust this perturbation theory only up to 8%. The fitted force constants give no imaginary phonon.", "The solution itself came to 5.26 W/(m K), as a mean over directions. That and the figures below may be far off, and count as no values. In our tests, crystals that were too anharmonic mostly came out at 0.4 to 0.9 times their measured conductivities, but CuI at 4 times. The force constants were fitted to the forces in 72 randomly displaced supercells, with Born charges found by perturbation theory with r²SCAN.", "The heat capacity is 4.14 MJ/(m³ K). In displacements as large as classical thermal motion's, the cubic forces are 20% of the harmonic ones. The strongest bonds set that figure, which says little of a loosely held atom. Over all the modes, most of which carry little heat, the phonons' widths are on average 13.3% of their frequencies. Four-phonon collisions make 17% of the scattering of those that carry the heat.", "Half of the heat is carried by phonons below 129 cm⁻¹, and nine tenths below 384, in a spectrum that reaches 674. Half is carried by free paths of over 5.3 nm, in modes that hold 0.88% of the heat capacity. Half is carried by phonons that are faster than 5.1 km/s, and half by those that live longer than 0.99 ps. These medians follow whichever modes still carry the heat, so more scattering can raise them.", "By frequency, in steps of 50 cm⁻¹ from zero, the shares of the heat are 12, 33, 11, 12, 7, 7, 4, 5, 3 and 2%, with 3% above 500. By branch, counted from the lowest at each wavevector, they are 15, 29, 35, 9, 10 and 2%.", "These are the 8 modes with the largest shares of the heat on this mesh of 9,261 wavevectors, each with its number of equivalent wavevectors, its frequency, speed and lifetime, and their joint share: branch 3 at q = (1/21, 1/21, 1/21), ×8, 58 cm⁻¹, 8.7 km/s, 19 ps, 10.9%; branch 2 at q = (2/21, 0, 0), ×6, 41 cm⁻¹, 5.1 km/s, 34 ps, 4.8%; branch 1 at q = (2/21, 0, 0), ×6, 41 cm⁻¹, 5.1 km/s, 34 ps, 4.8%; branch 2 at q = (2/21, 2/21, 0), ×12, 57 cm⁻¹, 5.0 km/s, 22 ps, 4.7%; branch 2 at q = (1/7, 1/21, 1/21), ×24, 61 cm⁻¹, 4.5 km/s, 8.5 ps, 2.8%; branch 3 at q = (2/21, 2/21, 0), ×12, 88 cm⁻¹, 7.9 km/s, 4.9 ps, 2.7%; branch 3 at q = (1/7, 1/21, 1/21), ×24, 99 cm⁻¹, 7.9 km/s, 2.3 ps, 2.4%; branch 3 at q = (1/7, 1/7, 1/21), ×24, 135 cm⁻¹, 7.6 km/s, 1.9 ps, 1.6%. The modes nearest Γ also stand for the longer waves that the mesh misses, so their shares, and those of the lowest frequencies, depend on the mesh. The four-phonon rates are sampled at random, so the lifetime and share of a mode that is scattered mostly that way can be far off.", "It would be 20% higher without four-phonon scattering, the same with one isotope of each element, and 2% lower by relaxation times, which treat every collision as resisting the flow. Tunnelling between modes gives 14% of it, or 0.76 W/(m K), which is left out of the shares of the heat above. Our own correction for the longest sound waves, which phono3py's mesh samples poorly, gives 10% of the conductivity. In grains of 100 nm, whose walls scatter every phonon, it is 4.22 W/(m K), or 80% as much. That includes 0.75 W/(m K) of tunnelling, which was calculated again with the walls' scattering added to the modes' widths. Of the heat in those grains, tunnelling aside, half is carried below 172 cm⁻¹ and nine tenths below 408, and the lowest three branches carry 74%. Tunnelling isn't calculated again for the mean values without four-phonon scattering and with one isotope of each element, but is held at 0.76 W/(m K).", "By the fitted force constants, the lowest optical mode at Γ is 252 cm⁻¹, with 83% of its kinetic energy on N and 17% on Ga; and the lowest mode of the waves that double the cell, at L, is 153 cm⁻¹, moving the atoms mostly across the wavevector, with 100% of its kinetic energy on Ga. A mode can be low because its atoms are heavy, so these shares needn't show which atom is held most loosely.", "At 600 K its phonons are strongly damped. Heat then also shifts their frequencies, which is left out, and can change the value by a third or more.", "A separate calculation of its harmonic spectrum, by frozen waves, found no imaginary mode at its own wavevectors.", "The remaining notes are on the crystal's structure and ground state.", "The crystal lies 475 meV per atom above another structure of this formula, one from the Materials Project in space group P6_3mc."]}, "run_times": {"this_property": ["Drawing of randomly displaced supercells: 1 s on 4 vCPUs (AMD EPYC).", "r²SCAN single point, 70 runs: from 7 s (16 atoms, 36 k-points) to 21 s (28 atoms, 32 k-points) on 4 vCPUs (AMD EPYC), summing to 16 min.", "r²SCAN single point, 6 runs: from 5 s (32 atoms, 32 k-points) to 13 s (30 atoms, 60 k-points) on 16 vCPUs (AMD EPYC), summing to 56 s.", "r²SCAN DFPT permittivity and Born charges with their ground state (2 atoms, 8×8×8 k-mesh, further k-points of its own for the field's response): 8 s on 4 vCPUs (AMD EPYC).", "phono3py and FourPhonon, phonon Boltzmann transport with three-phonon scattering and randomly sampled four-phonon processes, after a fit of force constants to given forces (2 atoms, 9,261 three-phonon q-points): 1.9 min on 16 vCPUs (AMD EPYC).", "Together these used 1.8 vCPU-hours."]}}